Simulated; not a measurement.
{"formula": "V12MoGe3", "space_group": "Pmmm", "property": "relaxed structure and formation energy", "method": {"name": "r²SCAN", "program": "dft", "known_error": "On alloys and other crystals with few anions or none in our tests, it missed measured formation enthalpies by 0.05 eV per atom and volumes by 1.5% on average. Its competing phases and elements may have used any of our builds. Put on one zero, their energies agreed within 0.13 meV per atom in nine of ten, but about one magnetic run in fifty ended in another state."}, "notes": ["A learned potential took the relaxation's first steps, and DFT finished it. No distortion of lower symmetry was looked for, except any that an order of spins or orbitals brings, so the crystal may be unstable against one.", "The hull is built from a list of measured and predicted phases of these elements, in the same method. Most of those were relaxed by a learned potential and then loosely by DFT, which in a few left the potential's cell as it was.", "In our tests the cohesive energies of 22 transition metals missed by 0.4 eV per atom on average, and a compound carries its elements' errors in proportion.", "The states at the Fermi level are averaged over about 0.1 eV.", "A label such as V1 counts that element's sites, in the structure's order.", "The formation energy is relative to bcc V, bcc Mo and diamond Ge.", "Our list of phases has no other structure of this formula, so none was compared."], "values": {"formation_energy_eV_per_atom": -0.293, "energy_above_hull_meV_per_atom": 16, "cohesive_energy_eV_per_atom": 4.88, "band_gap_eV": 0.0, "states_at_fermi_level_per_eV_per_atom": 0.95, "unenhanced_sommerfeld_coefficient_mJ_per_K2_per_mol_of_atoms": 2.25, "density_g_per_cm3": 7.15, "volume_Å3_per_atom": 13.44, "magnetic_order": "none", "dimensions_of_bonding": 3, "is_polar": false, "nearest_neighbours_Å": {"V–V": 2.32, "V–Ge": 2.64, "V–Mo": 2.64}, "neighbours": {"V1 and V3": "10 V (2 at 2.35 to 2.39 and 8 at 2.91 to 2.93 Å), 2 Mo at 2.64 to 2.66 Å and 2 Ge at 2.67 to 2.68 Å", "V2 and V4": "10 V (2 at 2.32 to 2.41 and 8 at 2.89 to 2.94 Å) and 4 Ge at 2.65 to 2.66 Å", "V5": "10 V (2 at 2.35 to 2.43 and 8 at 2.89 to 2.93 Å), 3 Ge (1 at 2.64 and 2 at 2.66 Å) and 1 Mo at 2.66 Å", "Mo": "12 V (4 at 2.64 and 8 at 2.66 Å) [icosahedron]", "Ge1 and Ge2": "12 V at 2.64 to 2.68 Å [icosahedron]"}, "lowest_mixture_of_other_formulas": [{"formula": "V3Ge", "space_group": "Pm-3n", "share_of_atoms": 0.656, "formation_energy_eV_per_atom": -0.384, "structure_is_from": "the Materials Project"}, {"formula": "V7Ge", "space_group": "Pm-3", "share_of_atoms": 0.188, "formation_energy_eV_per_atom": -0.205, "structure_is_by_analogy": true}, {"formula": "V3Mo2", "space_group": "R-3m", "share_of_atoms": 0.156, "formation_energy_eV_per_atom": -0.121, "structure_is_by_analogy": true}], "energy_above_that_mixture_meV_per_atom": 16}, "structure": {"cell": {"a": 4.737, "b": 4.777, "c": 9.501}, "sites": [["V", "2i", 0.2523, 0, 0], ["V", "2j", 0.2549, 0, 0.5], ["V", "2r", 0, 0.5, 0.1235], ["V", "2r", 0, 0.5, 0.3732], ["V", "4v", 0.5, 0.2538, 0.2516], ["Mo", "1f", 0.5, 0.5, 0], ["Ge", "1h", 0.5, 0.5, 0.5], ["Ge", "2q", 0, 0, 0.2517]], "relaxed_in": "r²SCAN", "before_relaxation": {"source": "a calculated one from the Alexandria database", "space_group": "Pmmm", "cell": {"a": 4.767, "b": 4.787, "c": 9.573}, "sites": [["V", "2i", 0.2511, 0, 0], ["V", "2j", 0.2496, 0, 0.5], ["V", "2r", 0, 0.5, 0.1244], ["V", "2r", 0, 0.5, 0.3726], ["V", "4v", 0.5, 0.2536, 0.251], ["Mo", "1f", 0.5, 0.5, 0], ["Ge", "1h", 0.5, 0.5, 0.5], ["Ge", "2q", 0, 0, 0.2517]]}}, "notes_on_the_results": {"notes": ["The relaxed crystal is itself among the listed phases, one from Alexandria.", "No lower state came from starting with parallel or opposed spins."]}, "run_times": {"relaxation_and_ground_state": ["The learned potential PET-OMat, first guess at the structure, which DFT may not use (16 atoms): 8 s on 4 vCPUs (AMD EPYC).", "r²SCAN single point, 2 runs (16 atoms): 12 s (144 k-points, light settings) and 23 s (48 k-points, spin-polarised) on 4 vCPUs (AMD EPYC).", "r²SCAN single point, 19 runs (16 atoms): from 9 s to 49 s (both of those: 144 k-points, spin-polarised, light settings) on 16 vCPUs (AMD EPYC), summing to 5.2 min.", "r²SCAN relaxation (16 atoms, 180 k-points, 7 steps): 21 s on 16 vCPUs (AMD EPYC).", "r²SCAN single point with band energies (16 atoms, 196 k-points, bands at 207 k-points): 19 s on 16 vCPUs (AMD EPYC).", "Together these used 98 vCPU-minutes."]}}